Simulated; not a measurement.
{"formula": "YZr2Ga9", "space_group": "P4/mmm", "property": "electric field gradients and quadrupole couplings", "method": {"name": "r²SCAN", "program": "dft", "known_error": "In our tests on 74 crystals, 83 quadrupole couplings of various elements lay typically 10% from the measured ones, and within 25% four times in five, though small ones can be far off."}, "notes": ["The gradients are for atoms at rest. Vzz is the tensor's principal value of largest size. A coupling is the size of eQVzz/h, for the isotope's tabulated quadrupole moment Q (Stone, IAEA, INDC(NDS)-0833, 2021). A site's number counts its element's sites in the structure's order."], "caution": "Some of these results are doubtful; see the notes after them.", "values": {"sites": {"Y": {"Vzz_1e21_V_per_m2": 2.76, "asymmetry": 0.0}, "Zr": {"Vzz_1e21_V_per_m2": -1.68, "asymmetry": 0.0, "isotope": "91Zr", "quadrupole_coupling_size_MHz": 7.14, "highest_NQR_line_MHz": 2.14}, "Ga1": {"Vzz_1e21_V_per_m2": 7.47, "asymmetry": 0.0, "Vzz_axis": "along c", "isotope": "69Ga", "quadrupole_coupling_size_MHz": 30.9, "highest_NQR_line_MHz": 15.4}, "Ga2": {"Vzz_1e21_V_per_m2": 8.37, "asymmetry": 0.01, "Vzz_axis": "at right angles to c", "isotope": "69Ga", "quadrupole_coupling_size_MHz": 34.6, "highest_NQR_line_MHz": 17.3}, "Ga3": {"Vzz_1e21_V_per_m2": 7.53, "asymmetry": 0.0, "Vzz_axis": "along c", "isotope": "69Ga", "quadrupole_coupling_size_MHz": 31.2, "highest_NQR_line_MHz": 15.6}, "Ga4": {"Vzz_1e21_V_per_m2": 7.24, "asymmetry": 0.03, "Vzz_axis": "at right angles to c", "isotope": "69Ga", "quadrupole_coupling_size_MHz": 29.9, "highest_NQR_line_MHz": 15.0}}}, "structure": {"cell": {"a": 4.137, "c": 12.402}, "sites": [["Y", "1a", 0, 0, 0], ["Zr", "2g", 0, 0, 0.3385], ["Ga", "1c", 0.5, 0.5, 0], ["Ga", "2e", 0, 0.5, 0.5], ["Ga", "2h", 0.5, 0.5, 0.3344], ["Ga", "4i", 0, 0.5, 0.1726]], "relaxed_in": "r²SCAN", "starting_structure": "a calculated one from the Alexandria database"}, "ground_state": {"method": "r²SCAN", "program": "dft", "energy_above_hull_meV_per_atom": 41, "magnetic_order": "none"}, "notes_on_the_results": {"notes": ["By Löwdin's projections, Ga1's p orbital along the axis of Vzz holds 0.56 electrons, and the two across it 0.72 each on average; Ga2's p orbital along the axis of Vzz holds 0.57 electrons, and the two across it 0.75 each on average; Ga3's p orbital along the axis of Vzz holds 0.58 electrons, and the two across it 0.75 each on average. These counts move charge from anions to cations, so they compare only between sites with like neighbours, and to about 0.03 electron. In our tests an imbalance of under 0.2 electron followed the gradient poorly.", "At Y and Zr, a coarser mesh of k-points may change the gradient by up to a quarter, or by 0.04 × 10²¹ V/m² where it is small."]}, "run_times": {"this_property": ["r²SCAN single point with electric field gradients (12 atoms, 864 k-points): 12 s on 16 vCPUs (AMD EPYC).", "r²SCAN single point with electric field gradients (12 atoms, 432 k-points): 26 s on 4 vCPUs (AMD EPYC).", "r²SCAN single point (12 atoms, 432 k-points): 38 s on 4 vCPUs (AMD EPYC).", "Together these used 7.5 vCPU-minutes."]}}